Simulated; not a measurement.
{"formula": "ZnAlBS4", "space_group": "I-4", "property": "electric field gradients and quadrupole couplings", "method": {"name": "r²SCAN", "program": "dft", "known_error": "In our tests on 74 crystals, 83 quadrupole couplings of various elements lay typically 10% from the measured ones, and within 25% four times in five, though small ones can be far off."}, "notes": ["The gradients are for atoms at rest. Vzz is the tensor's principal value of largest size. A coupling is the size of eQVzz/h, for the isotope's tabulated quadrupole moment Q (Stone, IAEA, INDC(NDS)-0833, 2021).", "The remaining notes are on the crystal's structure and ground state.", "The gap in r²SCAN is typically 20 to 30% too narrow, by our tests."], "values": {"sites": {"Zn": {"Vzz_1e21_V_per_m2": 1.9, "asymmetry": 0.0, "isotope": "67Zn", "quadrupole_coupling_size_MHz": 5.59, "highest_NQR_line_MHz": 1.68}, "Al": {"Vzz_1e21_V_per_m2": 0.43, "asymmetry": 0.0, "Vzz_axis": "along c", "isotope": "27Al", "quadrupole_coupling_size_MHz": 1.54, "highest_NQR_line_MHz": 0.463}, "B": {"Vzz_1e21_V_per_m2": 0.0}, "S": {"Vzz_1e21_V_per_m2": -11.0, "asymmetry": 0.72, "isotope": "33S", "quadrupole_coupling_size_MHz": 18.4, "highest_NQR_line_MHz": 9.97}}}, "structure": {"cell": {"a": 5.352, "c": 9.155}, "sites": [["Zn", "2a", 0, 0, 0], ["Al", "2b", 0, 0, 0.5], ["B", "2c", 0, 0.5, 0.25], ["S", "8g", 0.213, 0.2765, 0.36]], "relaxed_in": "r²SCAN", "starting_structure": "a calculated one, made by putting other elements into a structure from the Materials Project or the Crystallography Open Database and relaxing it with the learned potential PET-OMat"}, "ground_state": {"method": "r²SCAN", "program": "dft", "energy_above_hull_meV_per_atom": 28, "magnetic_order": "none"}, "notes_on_the_results": {"notes": ["By Löwdin's projections, Al's p orbital along the axis of Vzz holds 0.52 electrons, and the two across it 0.54 each on average. These counts move charge from anions to cations, so they compare only between sites with like neighbours, and to about 0.03 electron. In our tests an imbalance of under 0.2 electron followed the gradient poorly.", "At B, Vzz is under 0.005 in size, and is counted as zero."]}, "run_times": {"this_property": ["r²SCAN single point with electric field gradients (7 atoms, 300 k-points): 7 s on 4 vCPUs (AMD EPYC).", "r²SCAN single point (7 atoms, 300 k-points): 10 s on 4 vCPUs (AMD EPYC).", "Together these used 68 vCPU-seconds."]}}